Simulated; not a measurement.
{"title": "Selective deposition: a molecule's loss from a full layer of ethanedithiol [1,2-ethanedithiol] on amorphous Al₂O₃ with 7.2 OH per nm², by heat", "notation": "A star marks what is bound to the surface. Where an atom or a bond is called the face's, it may be the layer's.", "scope": "Only a few sorts of loss were searched, and “the by-product” is whatever leaves the layer. The molecule's going back as it came isn't among them. A step that takes a proton of the face's was tried only for a molecule with one nearby. No other isomer of what leaves was searched.", "series": [{"series": "Selective deposition: a molecule's loss from a layer of ethanedithiol [1,2-ethanedithiol] on each surface, by heat", "what_changes": "the surface"}, {"series": "Selective deposition: a molecule's loss from a layer of each inhibitor on amorphous Al₂O₃ with 7.2 OH per nm², by heat", "what_changes": "the inhibitor"}], "method": {"slab": "The slab was cut from a glass that the learned potential PET-MAD-S 1.6 quenched from the melt, and that r²SCAN+rVV10 relaxed to zero stress. Its lower part is held, and carries three split water molecules. That potential placed the water, and annealed the slab, and r²SCAN+rVV10 then chose among several forms. It carries a layer of C₂H₅S₂ from ethanedithiol, held by S–Al bonds, in place of some of the face's OH (ethanedithiol + OH* → C₂H₅S₂* + H₂O), with 3 in the cell, or 2.7 per nm². Learned potentials proposed that packing, and it's full by our own criterion. For each sort of loss up to three molecules were tried, from the half that the potential finds better held (or the nearest pairs, for a disulfide), and the easiest is given. A weaker one may go sooner, and the last ones later. For this record DFT relaxed all but the 52 held atoms of the slab's 132 (Al₃₆C₆H₂₆S₆O₅₈), in a periodic cell of 10.36 by 10.70 Å at 90° (1.11 nm²) that is 30 Å high.", "dft": "Plane-wave PAW DFT, with a cutoff of 540 eV (around which the plane waves fade out), the Γ point alone, Gaussian smearing of 0.01 eV and a dipole correction. Each gas is one molecule in a box, at the same cutoff. Structures were converged on r²SCAN+rVV10's own forces, to 0.03 eV/Å unless a doubt says otherwise, by our optimiser, in which a learned potential only chooses the next point. Each energy is then a single point with a search for lower electronic states, magnetic ones included. The values in HSE06-D3(BJ), optB88-vdW, rev-vdW-DF2 and ωB97M-V are such single points on r²SCAN+rVV10's structures, and not those methods' own minima or saddles.", "search_for_reactions": "The sorts of reaction were chosen by rule, from the molecule's groups and the face's sites. Each was searched with the potential PET-MAD (PET-MAD-S 1.6, learned from r²SCAN without spin), with D3(BJ) added, from many conformers at a few sites of each kind, by climbing from half-made bonds and by driving them. DFT followed the likeliest paths of the likeliest sorts, going by their tops and by how firmly their products are held. A product is its own path's, and a lower one may lie at another site. A saddle has a negative curvature in DFT, and was followed down on both sides. No barrier was searched for between the layer and a path's own start. A lower path, or another reaction altogether, may exist.", "warnings": "The optimiser's points go through the program's interface for dynamics, which can warn of a trajectory's energy whenever the search jumps to an unrelated structure. A real change of electronic state at a given structure shows against its single point, and is then listed as a doubt.", "states": "All of these are r²SCAN+rVV10's, unless a key names another method. An atom's number is its place in the cell, and a bonded neighbour is any atom within about 1.3 times the sum of the covalent radii, which at a saddle can be a mere contact. Energies count from the surface before the step, with any arriving gas far away. An imaginary wavenumber is from DFT's curvature along a direction that the optimiser's model gave, so its size is a lower limit. A slab's gap and edges are those of the whole thin slab at its k-points, surface states and underside included, so they aren't the material's own. Where a molecule has no bound empty level, its LUMO is a state of its box. The dipole is the whole cell's, and is positive where its positive end is on top. Lists of vibrations hold the other atoms still, and so can give a smaller imaginary one. Positions are those of the molecule and the atoms that hold it, with the vacuum along +z."}, "known_errors": ["This method's transition states missed our check against measurements: r²SCAN+rVV10 put 18 of 19, mostly of small molecules on silicon and metals, lower against the gas than experiments do, and was off by 0.38 eV on average (76% of their mean size, or 3.7 decades in a rate at 250 °C), and rev-vdW-DF2 by 0.30 eV (59%). A second check judged r²SCAN+rVV10's mean errors by pass marks that we fixed beforehand. Its measurements are mostly of small molecules, and its desorptions mostly of weakly bound ones, near 200 K. The 55 free-energy barriers to desorption from metals were 22% off, mostly too high, which passes, but is no better than guessing one value for all (rev-vdW-DF2 was 30% off, mostly too low, and misses). Without Au and Ag r²SCAN+rVV10's error is 32%, which would miss. The 31 on bare oxides and graphite were 18% off, which passes (rev-vdW-DF2 was 29% off, and misses). The 20 prefactors of desorption were 1.5 decades off, mostly too high, which only just passes, but is no better than guessing one value for all. The 16 free-energy barriers to a first reaction on metals were 26% off, mostly too low, which misses (rev-vdW-DF2 was 26% off, mostly too low, and misses). The 14 free-energy barriers to a layer's decomposition on metals were 51% off, mostly too high, which misses, and is no better than guessing one value for all (rev-vdW-DF2 was 50% off, and misses). The worst was four times too high, in a perfect layer that left its fragments no free site, and 3 more layers gave no value. The 10 chances that a precursor reacts at a collision were 4.2 decades off, too high in 8, which misses, and is no better than guessing one value for all (rev-vdW-DF2 was 4.0 decades off, too high in 8, and misses). About half of those references are our estimates from the dose that saturates a face, whereas the calculation is for its best site. The 12 chances that H₂ or CH₄ reacts at a collision with a metal were 1.6 decades off, too high in 12, which passes (rev-vdW-DF2 was 1.0 decades off, too high in 10, and passes). The 43 full layers' densities were 27% off, which misses. On metals the outcome was right for 42 of 43 molecules that react on heating, and 18 of 27 that leave whole, which misses. Another 5 of its slowest cases hadn't ended. No rate was checked for a precursor of Mo, Ru or Hf, on a native oxide, or for any precursor on a layer.", "Outside the rates, energies are electronic ones, extrapolated to no smearing, with no zero-point, thermal or entropy terms and no spin–orbit coupling. They hold for this slab and coverage, and the slab's size wasn't varied for this case.", "The layer is one small, perfect patch, and its neighbours' rearranging adds noise to every energy. A molecule beside a gap, a step or an earlier loss may go much sooner. One that has made further bonds to the face or to its neighbours, which this layer leaves out, may go much later.", "These are calculated steps on ideal slabs, and no forecast of whether or where a film grows, even where the methods agree. A rule that we built on such steps called 22 of 50 published cases of selective deposition rightly (44%), where always saying “no selectivity” gets 25.", "The Al₂O₃ slab isn't in its lowest form. The values here count from the slab as it was prepared, unless they say otherwise."], "doubts": ["This is one patch of 1.1 nm² of one glass, whose sites differ from each other and from other patches'.", "Some of these results are doubtful; see the notes after them."], "reactions": [{"sort": "leaving with a proton of the face's", "equation": "C₂H₅S₂* + H* → ethanedithiol", "reacting_bonds": {"where_the_path's_search_began": "with the proton of an OH bonded to two Al, for the second molecule that was tried", "bonds_to_form": ["H105–S118"], "bonds_to_break": ["O85–H105"], "bonds_free_to_break_or_stay": ["S115–Al89", "S118–Al73"]}, "outcome": "One saddle was found on the path.", "reference": "Its energies count from another form of the surface, 0.09 eV below the prepared one in r²SCAN+rVV10.", "values": [{"quantity": "energy of the highest saddle, from the surface before it", "eV": {"r²SCAN+rVV10": 0.33, "HSE06-D3(BJ)": 0.41, "optB88-vdW": 0.27, "rev-vdW-DF2": 0.27, "ωB97M-V": 0.47}, "agreement": "The slab's 5 methods with dispersion agree on the sign, and span 0.20 eV, or 61% of r²SCAN+rVV10's value."}, {"quantity": "reaction energy with all the products on the surface, from the surface before it", "eV": {"r²SCAN+rVV10": 0.07, "HSE06-D3(BJ)": 0.13, "optB88-vdW": -0.09, "rev-vdW-DF2": -0.03, "ωB97M-V": 0.09}, "agreement": "The slab's 5 methods with dispersion disagree on the sign, and span 0.22 eV, about a value near zero."}, {"quantity": "reaction energy with the by-product in the gas, from the surface before it", "eV": {"r²SCAN+rVV10": 1.18, "HSE06-D3(BJ)": 1.37, "optB88-vdW": 1.18, "rev-vdW-DF2": 1.01, "ωB97M-V": 1.26}, "agreement": "The slab's 5 methods with dispersion agree on the sign, and span 0.36 eV, or 31% of r²SCAN+rVV10's value."}, {"quantity": "desorption energy of the by-product, which includes the surface's relaxation afterwards, with no barrier searched for", "eV": {"r²SCAN+rVV10": 1.11, "HSE06-D3(BJ)": 1.24, "optB88-vdW": 1.26, "rev-vdW-DF2": 1.04, "ωB97M-V": 1.17}, "agreement": "The slab's 5 methods with dispersion agree on the sign, and span 0.22 eV, or 20% of r²SCAN+rVV10's value."}], "notes": ["The search met a form of the surface 0.09 eV below the one that it began from, and energies count from the lower. A state that doesn't share that form may be too high by about as much."], "states": [{"state": "the path's start", "is": "a minimum", "energy_eV": 0.0, "lengths_Å": {"H105–S118": 2.37, "O85–H105": 0.98, "S115–Al89": 2.59, "S118–Al73": 2.4}}, {"state": "the saddle", "is": "a saddle", "energy_eV": 0.33, "lengths_Å": {"H105–S118": 1.58, "O85–H105": 1.27, "S115–Al89": 2.61, "S118–Al73": 2.83}, "angles_deg": {"O85–H105–S118": 151, "Al73–S118–H105": 50}, "imaginary_wavenumber_per_cm": 737, "bonded_neighbours_Å": {"Al73": "O85 1.80, O57 1.83, O82 1.83, O76 1.84, S118 2.83", "O85": "Al83 1.79, Al73 1.80", "Al89": "O90 1.82, O71 1.85, O81 1.88, O78 1.95, O56 2.03, S115 2.61", "H105": "S118 1.58", "S115": "H119 1.35, C116 1.84, Al89 2.61", "S118": "H105 1.58, C117 1.83, Al73 2.83"}, "bader_charges_e": {"Al73": 2.57, "O85": -1.59, "Al89": 2.59, "H105": 0.42, "S115": -0.1, "S118": -0.51}, "gap_eV": {"r²SCAN+rVV10": 3.36, "HSE06-D3(BJ)": 4.1}, "dipole_e_Å": -0.19, "other_bonds_since_the_reactants": "O74–Al83 parted"}, {"state": "the path's end", "is": "a minimum", "energy_eV": 0.07, "lengths_Å": {"H105–S118": 1.36, "O85–H105": 2.02, "S115–Al89": 2.6, "S118–Al73": 3.76}, "bonded_neighbours_Å": {"Al73": "O85 1.72, O57 1.79, O82 1.83, O76 1.85", "O85": "Al73 1.72, Al83 1.75", "Al89": "O90 1.82, O71 1.86, O81 1.89, O78 1.95, O56 2.01, S115 2.60", "H105": "S118 1.36", "S115": "H119 1.35, C116 1.83, Al89 2.60", "S118": "H105 1.36, C117 1.83"}, "bader_charges_e": {"Al73": 2.58, "O85": -1.68, "Al89": 2.59, "H105": 0.09, "S115": -0.07, "S118": -0.12}, "gap_eV": {"r²SCAN+rVV10": 3.43, "HSE06-D3(BJ)": 4.17}, "dipole_e_Å": -0.09, "other_bonds_since_the_reactants": "O74–Al83 parted"}, {"state": "the surface after the step", "is": "a minimum", "bonded_neighbours_Å": {"Al73": "O85 1.71, O57 1.79, O82 1.84, O76 1.86", "O85": "Al73 1.71, Al83 1.74", "Al89": "O90 1.81, O71 1.85, O81 1.85, O56 1.87, O78 1.92"}, "bader_charges_e": {"Al73": 2.58, "O85": -1.69, "Al89": 2.59}, "gap_eV": {"r²SCAN+rVV10": 3.35, "HSE06-D3(BJ)": 4.09}, "band_edges_from_the_vacuum_eV": {"r²SCAN+rVV10": {"highest_filled": -5.39, "lowest_empty": -2.04}, "HSE06-D3(BJ)": {"highest_filled": -5.91, "lowest_empty": -1.82}}, "dipole_e_Å": -0.17, "other_bonds_since_the_reactants": "O74–Al83 parted"}, {"state": "the leaving gas", "is": "a molecule of C₂H₆S₂", "lengths_Å": {"H105–S118": 1.34}, "bonded_neighbours_Å": {"H105": "S118 1.34", "S115": "H119 1.34, C116 1.82", "S118": "H105 1.34, C117 1.82"}, "bader_charges_e": {"H105": -0.04, "S115": 0.0, "S118": 0.0}, "homo_lumo_gap_eV": {"r²SCAN+rVV10": 5.39, "HSE06-D3(BJ)": 5.86}}], "vibrations_at_its_top": {"method": "r²SCAN+rVV10, harmonic, with imaginary wavenumbers written as negative", "moving_atoms": "C2H6AlOS2", "zero_point_energy_less_the_reactants_eV": -0.15, "wavenumbers_per_cm": [3124, 3104, 3060, 3047, 2646, 1475, 1467, 1308, 1292, 1281, 1227, 1149, 1112, 1035, 982, 874, 767, 746, 735, 675, 609, 468, 447, 432, 350, 303, 268, 234, 206, 188, 158, 136, 108, 96, 67, -697]}, "positions_Å": {"the saddle": "O56 8.61 5.93 13.52; O57 2.75 8.52 13.00; O71 8.94 6.74 15.92; Al73 2.84 8.28 14.81; O76 3.52 6.57 14.86; O78 6.49 7.15 14.80; O81 6.04 4.68 14.88; O82 1.10 7.97 15.30; Al83 5.02 10.80 14.32; O85 3.76 9.80 15.10; Al89 7.61 5.63 15.27; O90 8.67 4.15 15.36; H105 3.75 9.54 16.35; S115 6.70 5.50 17.71; C116 5.04 6.30 17.81; C117 5.11 7.80 17.63; S118 3.45 8.56 17.55; H119 7.38 6.48 18.33; H120 4.61 6.02 18.77; H121 4.45 5.82 17.03; H122 5.65 8.25 18.47; H123 5.65 8.05 16.73", "the surface after the step": "O56 8.65 5.95 13.49; O57 2.76 8.54 12.90; O71 8.89 6.70 15.92; Al73 2.83 8.35 14.68; O76 3.52 6.64 14.89; O78 6.53 7.17 14.78; O81 6.06 4.71 14.90; O82 1.13 8.02 15.29; Al83 4.92 10.76 14.41; O85 3.69 9.77 15.11; Al89 7.66 5.64 15.04; O90 8.68 4.16 15.28"}}], "other_sorts_that_were_searched": [{"sort": "loss of an alkene", "equation": "C₂H₅S₂* → C₂H₄S + S* + H*", "outcome": "The potential ranked it behind those above, so DFT didn't follow it."}], "rates": {"about": "Rates are by transition-state theory, from each named method's energies on r²SCAN+rVV10's structures, with a value for each temperature. The spread is the range of the methods' logarithms. rev-vdW-DF2 and optB88-vdW are close kin, so their agreement shows little. Gases are ideal, with their translation, rigid rotation, symmetry number and spin. Calculated vibrations are r²SCAN+rVV10's harmonic ones, of the whole molecule and of the surface's light atoms that it engages. A small imaginary one counts as real, and any under 50 cm⁻¹ is raised to that. Every site is taken to cover 0.2 nm², to match the calculated one, to ignore its neighbours and to trap each molecule that strikes it while it's empty. Desorption follows from that by detailed balance. “At once” marks a constant over kT/h, about 10¹³ s⁻¹, where this theory fails and no spread is given. A reaction's rate is how fast an unreacted site is converted for good, if that were its only reaction. A layer's group that leaves as a molecule counts as lost only once it's in the gas. Tunnelling, other conformers and a weakly bound molecule's free gliding are left out, so the spread isn't the whole error. These are single steps on an ideal face, and not rates of growth.", "celsius": [150, 250, 350, 450], "reactions": [{"equation": "C₂H₅S₂* + H* → ethanedithiol", "vibrations": "calculated", "over_its_transition_state": {"log10_prefactor_per_second_at_250_C": 13.2, "arrhenius_activation_energy_eV_at_250_C": {"r²SCAN+rVV10": 0.21, "rev-vdW-DF2": 0.15, "optB88-vdW": 0.14, "HSE06-D3(BJ)": 0.28, "ωB97M-V": 0.35}, "log10_rate_constant_per_second": {"r²SCAN+rVV10": [10.7, 11.2, 11.5, 11.8], "rev-vdW-DF2": [11.4, 11.8, 12.0, 12.2], "optB88-vdW": [11.5, 11.8, 12.1, 12.2], "HSE06-D3(BJ)": [9.9, 10.5, 10.9, 11.2], "ωB97M-V": [9.1, 9.8, 10.4, 10.8], "spread": [2.4, 2.0, 1.7, 1.4]}}, "log10_reverse_rate_constant_per_second": {"r²SCAN+rVV10": [9.8, 10.2, 10.5, 10.8], "rev-vdW-DF2": [9.3, 9.8, 10.2, 10.5], "optB88-vdW": [8.7, 9.3, 9.8, 10.1], "HSE06-D3(BJ)": [9.6, 10.1, 10.4, 10.7], "ωB97M-V": [8.3, 9.0, 9.5, 9.9], "spread": [1.5, 1.2, 1.0, 0.9]}, "desorption_of_its_by_product": {"log10_prefactor_per_second_at_250_C": 17.5, "arrhenius_activation_energy_eV_at_250_C": {"r²SCAN+rVV10": 0.99, "rev-vdW-DF2": 0.92, "optB88-vdW": 1.15, "HSE06-D3(BJ)": 1.12, "ωB97M-V": 1.06}, "log10_rate_constant_per_second": {"r²SCAN+rVV10": [5.7, 8.0, 9.5, 10.6], "rev-vdW-DF2": [6.5, 8.6, 10.1, 11.1], "optB88-vdW": [3.8, 6.5, 8.2, 9.5], "HSE06-D3(BJ)": [4.2, 6.7, 8.5, 9.7], "ωB97M-V": [4.9, 7.4, 9.0, 10.1], "spread": [2.7, 2.1, 1.9, 1.6]}}, "log10_rate_per_site_per_second": {"r²SCAN+rVV10": [5.7, 7.9, 9.5, 10.5], "rev-vdW-DF2": [6.5, 8.6, 10.0, 11.0], "optB88-vdW": [3.8, 6.5, 8.2, 9.5], "HSE06-D3(BJ)": [4.0, 6.6, 8.3, 9.6], "ωB97M-V": [4.9, 7.3, 8.9, 10.0], "spread": [2.7, 2.1, 1.8, 1.5]}}]}, "notes_on_the_results": {"doubts": ["The layer is crowded, in that its weakest molecule gains up to 0.3 eV less than a lone one in r²SCAN+rVV10. Any one molecule's loss can relieve that, so a fast loss may only thin the layer."]}, "run_times": ["r²SCAN+rVV10 relaxation, with the learned potential PET-MAD choosing the steps, 3 runs (122 to 132 atoms): 55 to 90 s each on 16 vCPUs (AMD EPYC, Intel Xeon).", "r²SCAN+rVV10 single point, with a search for lower electronic states, 7 runs (122 to 132 atoms): 41 to 108 s each on 16 vCPUs (AMD EPYC, Intel Xeon).", "search for the step's paths with the learned potential PET-MAD and D3(BJ), 2 runs (132 atoms): 1,289 to 4,988 s each on 32 vCPUs (AMD EPYC, Intel Xeon).", "r²SCAN+rVV10 search for saddles and their ends in the DFT code, with the learned potential PET-MAD choosing the steps (132 atoms): 686 s on 16 vCPUs (Intel Xeon).", "r²SCAN+rVV10 relaxation of a molecule in the DFT code, with the learned potential PET-MAD choosing the steps (10 atoms): 51 s on 8 vCPUs (Intel Xeon).", "r²SCAN+rVV10 single point of a molecule in the DFT code, with a search for lower electronic states (10 atoms): 71 s on 8 vCPUs (Intel Xeon).", "rev-vdW-DF2 single point of a molecule in the DFT code, with a search for lower electronic states (10 atoms): 18 s on 8 vCPUs (AMD EPYC).", "optB88-vdW single point of a molecule in the DFT code, with a search for lower electronic states (10 atoms): 19 s on 8 vCPUs (AMD EPYC).", "HSE06-D3(BJ) single point of a molecule in the DFT code, with a search for lower electronic states (10 atoms): 21 s on 8 vCPUs (AMD EPYC).", "ωB97M-V single point of a molecule in the DFT code, with a search for lower electronic states (10 atoms): 55 s on 8 vCPUs (AMD EPYC).", "rev-vdW-DF2 single point, with a search for lower electronic states (132 atoms): 47 s on 16 vCPUs (Intel Xeon).", "optB88-vdW single point, with a search for lower electronic states (132 atoms): 81 s on 16 vCPUs (Intel Xeon).", "HSE06-D3(BJ) single point, with a search for lower electronic states (132 atoms): 138 s on 16 vCPUs (AMD EPYC).", "ωB97M-V single point, with a search for lower electronic states (132 atoms): 1,081 s on 16 vCPUs (Intel Xeon).", "rev-vdW-DF2 single points on 3 structures in the DFT code, with a search for lower electronic states (132 atoms): 98 s on 16 vCPUs (AMD EPYC).", "optB88-vdW single points on 3 structures in the DFT code, with a search for lower electronic states (132 atoms): 246 s on 16 vCPUs (Intel Xeon).", "HSE06-D3(BJ) single points on 3 structures in the DFT code, with a search for lower electronic states (132 atoms): 629 s on 16 vCPUs (AMD EPYC).", "ωB97M-V single points on 3 structures in the DFT code, with a search for lower electronic states (132 atoms): 3,109 s on 16 vCPUs (Intel Xeon).", "r²SCAN+rVV10 force constants by finite differences in the DFT code, 5 runs (122 to 132 atoms): 45 to 1,483 s each on 16 vCPUs (AMD EPYC, Intel Xeon).", "r²SCAN+rVV10 force constants by finite differences in the DFT code (10 atoms): 227 s on 8 vCPUs (AMD EPYC)."]}